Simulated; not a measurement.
{"step": "WBr5* → WBr4* + Br*", "face": "W(110)", "about": "Part of a network of reactions for the thermal atomic layer deposition of W on itself. The slab was cut from the crystal at rev-vdW-DF2's lattice (a = 3.172 Å), and is 6.7 Å thick, with its lowest 50% of atoms held. In rev-vdW-DF2's tests of this slab with Cl, CO and an adatom, a finer k-mesh than the energies' moved an energy of adsorption by up to 0.04 eV (2.1%), a wider cell (where the site was the same) by 0.010 eV (0.5%), and more held layers by 0.02 eV (0.8%), where the percentages are of those energies' mean size.", "method": "Plane-wave PAW DFT in our DFT code. rev-vdW-DF2 made the structures and vibrations, from starts that learned potentials proposed, and r²SCAN+rVV10, optB88-vdW and RPBE are single points on those structures. optB88-vdW is close kin to rev-vdW-DF2, so their agreement shows little, and RPBE has no dispersion, so it binds large fragments too weakly. A star marks what is adsorbed. Each fragment is alone in its cell on a clean face, where a film that grows is crowded and rough. Energies are electronic, with no zero-point energy unless they say so. The slab is W64, with its lowest 32 atoms held, in a cell of 1.14 nm² by 25 Å, with a dipole correction. Its k-mesh is 3×3 for structures and 3×3 for energies, which are extrapolated from a Gaussian smearing of 0.2 eV. Each energy had a search for lower electronic states. rev-vdW-DF2's also tested for a magnet, and the other methods have spin only where it found one. Wavenumbers are with the slab held still, so by the reduced mass the stretch of a bond to one of its atoms is too low, by up to about half where that atom is much the lighter. Reactants and products are each at their lowest found, and apart, from runs that aren't among those timed here. For a metal complex that any cycle doses, a whole silane, H2, O2, O3 and N2O, that is only among the forms in which it lands from the gas. Free molecules and solids were relaxed in rev-vdW-DF2 too, in cells and meshes of their own, and each method has one cutoff for them and the slab. Atoms count as bonded within 1.22 times the sum of their covalent radii plus 0.1 Å, and hollows of different stacking aren't told apart.", "search": "The learned potential PET-MAD began 18 scans and 40 guesses with the bonds half made, and refined the lowest, which it also tried at 24 other places. Another learned potential climbed from 32 copies of the lowest tops. DFT tried 3 of the lowest paths, and a lower one may exist. Moves between sites and conformers are taken to be faster than the step. One calculator jumped between all these structures, which is the likely cause of any warning on its trajectory's energy.", "known_errors": ["Against 15 barriers of small molecules on Ru, Rh, Ir and NiAl, derived from measurements (three are those of functionals that match molecular beams, one of them RPBE), the mean absolute error was 0.41 eV (46% of the mean size) in rev-vdW-DF2, 0.50 (55%) in r²SCAN+rVV10, 0.35 (39%) in optB88-vdW and 0.16 (18%) in RPBE. On average rev-vdW-DF2 put the 7 from the gas 0.56 eV (77%) too low, the 5 splittings on the surface 0.29 eV (31%) too low and the 3 recombinations 0.28 eV (22%) too high. In rev-vdW-DF2, 29 differences between them of over 0.2 eV (0.87 on average) were 58% off, and 86% had the right sign. So rev-vdW-DF2 missed our pass mark (0.2 eV and 25%, with differences under 50% off and 85% right in sign). RPBE met it. Trends between faces are barely tested. No measured case had a halogen, a precursor or a large ligand, or was on Mo or a silicide.", "In all 26 whole reactions that were checked against tabulated enthalpies (of metal halides, carbonyls and RuO₄), all four methods put the way from the gaseous precursor to the film too far uphill, by a mean 1.6 to 1.9 eV a molecule (47% to 57% of the mean size). Their spread doesn't show this error, and how it's shared among the steps is unknown.", "A random 162 steps were searched again on PET-MAD alone, about three times as hard and from another seed. In rev-vdW-DF2 its top was over 0.1 eV lower (about 14% of a typical barrier) in 24, and that much higher in 11. Only 10 of the lower ones were converged saddles that lead to the products, and those were at most 0.5 eV lower.", "As a test of the program alone, VASP made r²SCAN+rVV10 single points on the same structures for 1099 steps of smaller fragments without spin. Its barriers differed from our DFT code's by a mean 0.004 eV (0.6% of their mean size), and by at most 0.03."], "outcome": "The top is a saddle that was converged on DFT's forces, with a negative curvature along its mode. DFT relaxations from its two sides gave the structures before and after it. Those could stop at 0.05 eV/Å, so either may be a shelf and no true minimum.", "top_above_the_reactants_eV": {"rev-vdW-DF2": 0.02, "r²SCAN+rVV10": 0.02, "optB88-vdW": 0.03, "RPBE": 0.05, "range": "0.03 eV, of values near zero (0.01 eV without RPBE)"}, "top_above_the_free_molecule_eV": {"rev-vdW-DF2": -6.13, "r²SCAN+rVV10": -6.73, "optB88-vdW": -5.9, "RPBE": -3.86, "range": "2.87 eV, 51% of their mean size (0.83 eV without RPBE)", "signs": "agree"}, "reaction_energy_eV": {"rev-vdW-DF2": -1.13, "r²SCAN+rVV10": -1.24, "optB88-vdW": -1.11, "RPBE": -1.01, "range": "0.23 eV, 20% of their mean size (0.13 eV without RPBE)", "signs": "agree"}, "rates": {"about": "By transition-state theory, at kT/h over the highest in free energy of the top and the two sides, with no tunnelling, diffusion or count of equivalent paths. Where two fragments meet, a constant is per site, and is to be multiplied by both coverages. The adsorbate's atoms vibrate harmonically on a rigid slab, with imaginary modes and those under 50 cm⁻¹ raised to that, which understates the entropy of what is loosely bound.", "°C": [200, 300, 400], "forward": {"rev-vdW-DF2_zero_point_change_to_the_top_eV": -0.01, "rev-vdW-DF2_prefactor_over_the_top_at_300_°C_per_s": "1.9e+12", "log10_rate_constant_per_s": {"rev-vdW-DF2": [12.1, 12.1, 12.1], "r²SCAN+rVV10": [12.1, 12.1, 12.1], "optB88-vdW": [12.0, 12.0, 12.1], "RPBE": [11.8, 11.9, 12.0], "range": [0.3, 0.2, 0.1], "range_without_RPBE": [0.1, 0.1, 0.0]}}, "backward": {"rev-vdW-DF2_zero_point_change_to_the_top_eV": 0.0, "rev-vdW-DF2_prefactor_over_the_top_at_300_°C_per_s": "1.6e+12", "log10_rate_constant_per_s": {"rev-vdW-DF2": [0.0, 2.1, 3.6], "r²SCAN+rVV10": [-1.2, 1.1, 2.8], "optB88-vdW": [0.1, 2.2, 3.7], "RPBE": [1.0, 2.9, 4.3], "range": [2.2, 1.8, 1.5], "range_without_RPBE": [1.3, 1.1, 0.9]}}, "from_the_gas": {"about": "Of an ideal gas that is trapped at every collision, and then either leaves or takes this step, on 15 sites a nm².", "collisions_per_site_and_s_at_10_Pa": [3300.0, 3000.0, 2800.0], "log10_chance_per_collision": {"rev-vdW-DF2": [0.0, 0.0, 0.0], "r²SCAN+rVV10": [0.0, 0.0, 0.0], "optB88-vdW": [0.0, 0.0, 0.0], "RPBE": [0.0, 0.0, 0.0], "range": [0.0, 0.0, 0.0], "range_without_RPBE": [0.0, 0.0, 0.0]}}}, "in_rev-vdW-DF2": {"apart": {"WBr5*": "W to 4 W; Br to 3 W (×2); Br to 2 W; Br to 1 W", "WBr4*": "W to 4 W; Br to 1 W (×2); Br to 3 W (×2)", "Br*": "Br to 3 W"}, "along_the_path": {"before": {"eV_against_the_top_on_the_structures_mesh": -0.02, "parting_W1–Br4_Å": 2.7, "bonded": "W to 4 W; Br to 3 W (×2); Br to 1 W; Br to 2 W"}, "top": {"eV_against_the_top_on_the_structures_mesh": 0.0, "parting_W1–Br4_Å": 2.79, "bonded": "W to 3 W; Br to 3 W (×2); Br to 1 W; Br to 2 W"}, "after": {"eV_against_the_top_on_the_structures_mesh": -2.32, "parting_W1–Br4_Å": 3.97, "bonded": "W to 4 W; Br to 3 W (×4)"}}, "at_the_top": {"bonds_to_the_slab_Å": {"W1–W(s)": [2.58, 2.67, 3.0], "Br2–W(s)": [2.7, 2.8, 3.0], "Br3–W(s)": [2.63], "Br4–W(s)": [2.66, 2.82, 2.83], "Br5–W(s)": [2.64, 2.79]}, "own_bonds_Å": {"W1–Br2": 2.7, "W1–Br3": 2.66, "W1–Br4": 2.79, "W1–Br5": 2.71, "W1–Br6": 2.56}, "bader_charge_e": -1.45, "bader_charges_e": {"W1": 0.85, "Br2": -0.45, "Br3": -0.44, "Br4": -0.44, "Br5": -0.45, "Br6": -0.52}, "work_function_eV": {"clean": 5.02, "with_it": 5.25}, "d_band_centre_of_the_bonded_atoms_when_clean_eV": 0.0, "largest_move_of_a_slab_atom_Å": 0.08, "wavenumbers_cm-1": "14i 32 45 55 63 79 86 91 107 112 122 129 142 146 157 159 167 212", "structure_Å": "W1 0.00 0.00 2.16; Br2 2.63 -0.63 2.28; Br3 0.94 2.45 2.60; Br4 -2.45 1.32 2.21; Br5 -1.61 -2.17 2.39; Br6 -0.08 -0.13 4.71; W(s) 1.47 0.48 -0.02; W(s) -0.34 -2.14 0.07; W(s) -1.30 0.47 -0.03; W(s) 2.41 -2.14 0.05; W(s) 4.25 0.47 0.01; W(s) 0.55 3.09 0.08; W(s) -4.07 0.49 0.03; W(s) -2.24 3.09 0.02; W(s) -3.12 -2.11 0.04"}}, "notes": ["Past the top further bonds part, to give WBr* + 4 Br*, so the path doesn't end at the equation's products, and any backward rate follows only from detailed balance."], "doubts": ["Some of these results are doubtful; see the notes after them."], "notes_on_the_results": {"doubts": ["On PET-MAD the molecule broke as it landed in 76 of 112 tries, so it probably also has a faster way to split than this one."]}, "run_times": ["a search for a fragment's poses with the learned potential PET-MAD (70 atoms): 844 s on 16 vCPUs (Intel Xeon).", "a search for a step's saddles with the learned potential PET-MAD (70 atoms): 986 s on 16 vCPUs (AMD EPYC).", "rev-vdW-DF2 search for a saddle and its ends in our DFT code, with the learned potential PET-MAD choosing the steps, 2 runs (70 atoms): 821 to 3,251 s each on 16 vCPUs (AMD EPYC).", "rev-vdW-DF2 relaxation of a slab in our DFT code (64 atoms): 78 s on 16 vCPUs (Intel Xeon).", "rev-vdW-DF2 single point on a slab in our DFT code, with a search for lower electronic states, 3 runs (64 to 70 atoms): 122 to 638 s each on 16 vCPUs (AMD EPYC, Intel Xeon).", "r²SCAN+rVV10 single point on a slab in our DFT code, with a search for lower electronic states, 2 runs (64 to 70 atoms): 151 to 453 s each on 16 vCPUs (AMD EPYC, Intel Xeon).", "optB88-vdW single point on a slab in our DFT code, with a search for lower electronic states, 2 runs (64 to 70 atoms): 45 to 101 s each on 16 vCPUs (AMD EPYC, Intel Xeon).", "RPBE single point on a slab in our DFT code, with a search for lower electronic states, 2 runs (64 to 70 atoms): 29 to 40 s each on 16 vCPUs (AMD EPYC).", "searches for saddles and their ends with a learned potential, and not DFT (70 atoms): 26 s on one shared H100.", "rev-vdW-DF2 force constants of an adsorbate by finite differences in our DFT code (70 atoms): 1,012 s on 16 vCPUs (AMD EPYC)."]}